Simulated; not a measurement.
{"formula": "NaSn2(PO4)3", "space_group": "R-3c", "property": "point defect", "of": {"defect": "Mg on Na's site"}, "method": {"name": "HSE06 supercell at one k-point, with the atoms held where r²SCAN left them after a search in PBEsol, and corrected for its size", "program": "VASP 6.6.1, with our DFT code for the band gap and the permittivities, and pydefect 0.10.1 for the correction"}, "notes": ["Charges from +1 to −1 were calculated, in a supercell of 108 atoms whose images lie 8.9 Å apart. There, at one mean-value k-point, away from Γ, VASP relaxed eleven defect structures with PBEsol, and then, with r²SCAN, the best at each charge that the defect held. A relaxation stops, often at its first step in the second functional, once it is predicted to gain under 4 meV more in the first or 8 meV in the second, and that gain is counted. One that runs out of steps may have up to 50 meV left. The size correction (after Kumagai and Oba) uses a static permittivity of 6.2 to 6.7 by axis.", "VASP then ran HSE06 on three of the defect's structures and on the perfect cell, with the atoms held. Those are the states that were stable in r²SCAN or might become so, and the hybrid hasn't tested any other charge. The valence-band top is the perfect cell's highest level, moved by r²SCAN's step from its k-point to the true top, and the gap of 5.4 eV is HSE06's by our DFT code. These values leave out spin–orbit coupling, which hardly changes the ground state's gap.", "This Mg has its usual valence at a charge of +1, so at −1 the last electrons may be trapped on the host's atoms beside it, or lie in its own 3s shell. Only the nearest neighbours are listed, so longer bonds may be left out.", "The remaining notes are on the crystal's structure and ground state.", "The gap in r²SCAN is typically 20 to 30% too narrow, by our tests."], "caution": "Some of these results are doubtful; see the notes after them.", "structure": {"cell": {"a": 8.673, "c": 22.231}, "sites": [["Na", "6b", 0, 0, 0], ["Sn", "12c", 0, 0, 0.1452], ["P", "18e", 0.2926, 0, 0.25], ["O", "36f", 0.0182, 0.2053, 0.1929], ["O", "36f", 0.0222, 0.1887, 0.9146]], "relaxed_in": "r²SCAN", "starting_structure": "a calculated one from the Materials Project"}, "values": {"host_band_gap_eV": 5.36, "stable_charges": [1, -1], "transition_levels": [{"charges": "+1/-1", "above_valence_band_eV": 4.05, "below_conduction_band_eV": 1.31}]}, "ground_state": {"method": "r²SCAN", "program": "our DFT code", "energy_above_hull_meV_per_atom": 0, "magnetic_order": "none"}, "notes_on_the_results": {"notes": ["As the Fermi level rises through the gap, the defect's charge goes from +1 to −1. (+1/−1) lies 4.05 eV above the valence-band top and 1.31 eV below the conduction-band bottom. It takes more than one electron at once (negative U), and there the charge 0 lies 0.44 eV higher.", "Counting from the valence-band top, the study from r²SCAN's energies, in the same gap, has (+1/−1) at 4.00 eV.", "At a charge of +1, it has 6 O at 2.22 to 2.34 Å, where Na had 6 O at 2.45 Å. At a charge of −1, it has 5 O at 2.00 to 2.26 Å, where Na had 6 O at 2.45 Å (of which 1 O is now 2.71 Å away), and 2 O atoms have moved 1.0 to 1.1 Å off their sites.", "At a charge of −1 at least one starting structure didn't settle, or rearranged the whole cell, and is left out.", "HSE06 often makes so wide a gap too narrow, by a few tenths of an eV or, in the widest, by over 2 eV, so levels may lie further from one edge or both than is given, and one just inside the true gap may be missed.", "Another form of this crystal is 1 meV per atom lower, so this one may be unstable to a distortion that this supercell can't hold."], "on_the_method": {"known_error": "Twenty donors' levels were 0.13 eV from measured ones on average, but the eight deeper than 0.1 eV were 0.3 off and the worst 1.2."}}, "run_times": {"this_property": ["Our DFT code, r²SCAN single point (36 atoms, 25 k-points): 17 s on 4 vCPUs (Intel Xeon).", "Our DFT code, HSE06 single point (36 atoms, 16 k-points): 93 s on 16 vCPUs (Intel Xeon).", "Our DFT code, r²SCAN single point with band energies (36 atoms, 50 k-points, bands at 4 k-points): 30 s on 16 vCPUs (Intel Xeon).", "Our DFT code, r²SCAN DFPT Γ-point phonons, permittivity and Born charges with their ground state (36 atoms, 25 k-points, further k-points of its own for the field's response): 47 s on 16 vCPUs (AMD EPYC).", "pydefect, finite-size charge corrections, 12 runs: 2 to 4 s each on 4 vCPUs (AMD EPYC), summing to 32 s.", "Its runs, timed or not, include those on the perfect crystal, and the semilocal search for the defect's structures."]}}